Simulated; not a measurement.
{"formula": "Zr3Rh2PtZn3", "space_group": "P-62m", "property": "orbital make-up of the electronic states", "method": {"name": "r²SCAN, with Löwdin's projections of the states", "program": "our DFT code", "known_error": "In our tests on 61 crystals, our DFT code and VASP agreed within 0.05 eV on a centre and 1 point on a share nine times in ten, but another choice of orbitals often changes a share by 10 to 60% of itself, and typically moves a centre by 0.1 eV, or by 0.3 for an early metal's d and 0.7 for a metal's p."}, "notes": ["Our DFT code projects the states on free atoms' orbitals, made orthogonal by Löwdin's method, and our own script averages over energy, so counts and shares are approximate.", "A shell's centre is the mean energy of the middle 80% of its filled states, over all its element's atoms, and its marks are the means around their 10% and 90% points. Its count includes its share of the bonds, so a formally empty shell has one too.", "In our tests against measurement (in arXiv:1505.05245 and arXiv:2007.11150), r²SCAN put the d states of Zn and Cd 1.6 to 3.2 eV too high.", "Energies are from the Fermi level, and states are counted down to −12 eV, or −17 for Zr 4d and Zn 3d. A shell may have gaps between its marks, so its centre is a mean and needn't be a level. Weight in a distant band can pull a mark far out, and the centre too.", "Densities of states are of both spins, and are converged to about 5%, except beside narrow peaks and in dips. Those at the Fermi level are averaged over about 0.1 eV, so beside a steep edge they take in its tail.", "The rest of the states lies in shells that aren't named, such as most elements' outer s, or in no orbital, as between the atoms. Most metals' empty p shells aren't projected on, so their neighbours' counts and shares take in part of that weight.", "These states are calculated without spin–orbit coupling, which would split Pt 5d."], "values": {"filled_shells": {"Zr 4d": {"electrons_per_atom": 3.2, "centre_eV": -2.4, "lower_mark_eV": -5.2, "upper_mark_eV": -0.3}, "Rh 4d": {"electrons_per_atom": 8.4, "centre_eV": -2.98, "lower_mark_eV": -4.3, "upper_mark_eV": -1.6}, "Pt 5d": {"electrons_per_atom": 9.2, "centre_eV": -3.67, "lower_mark_eV": -5.8, "upper_mark_eV": -2.2}, "Zn 3d": {"electrons_per_atom": 9.9, "centre_eV": -7.28, "lower_mark_eV": -7.5, "upper_mark_eV": -6.8}}, "states_at_the_fermi_level_per_eV_per_atom": 0.7, "mean_states_per_eV_per_atom_in_ranges_from_the_fermi_level": {"−1.5 to 0 eV": 0.54, "−0.3 to 0 eV": 0.65, "0 to 0.3 eV": 0.68, "0 to 1.5 eV": 0.55}, "shares_at_the_fermi_level_percent": {"Zr 4d": 56, "Rh 4d": 12, "Pt 5d": 3, "Zn 3d": 1, "the rest": 29}, "states_at_the_fermi_level_per_eV_per_atom_of_its_element": {"Zr 4d": 1.17, "Rh 4d": 0.37, "Pt 5d": 0.18, "Zn 3d": 0.012}}, "structure": {"cell": {"a": 7.123, "c": 3.474}, "sites": [["Zr", "3f", 0.4033, 0, 0], ["Rh", "2d", "1/3", "2/3", 0.5], ["Pt", "1a", 0, 0, 0], ["Zn", "3g", 0.7334, 0, 0.5]], "relaxed_in": "r²SCAN", "starting_structure": "a calculated one from the Open Quantum Materials Database"}, "ground_state": {"method": "r²SCAN", "program": "our DFT code", "energy_above_hull_meV_per_atom": 44, "magnetic_order": "none"}, "notes_on_the_results": {"notes": ["Within 1.5 eV of the Fermi level the density of states, per eV and atom and averaged over about 0.1 eV, is highest (0.81) at the upper end of that range. Within 1.5 eV of the Fermi level it is lowest (0.31) at +1.00 eV."]}, "run_times": {"this_property": ["Our DFT code, r²SCAN single point with density of states (9 atoms, 360 k-points, 2,299-point k-mesh for the density of states): 22 s on 16 vCPUs (AMD EPYC)."]}}